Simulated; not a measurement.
{"material": "amorphous Sr₀.₉Ga₀.₁O₁.₀₅ on GaN", "family": "amorphous insulators on GaN and silicon carbide", "design": {"channel": "GaN", "host": "Sr", "guest": "Ga", "share": 0.1, "nitrogen": 0}, "what": "one cell of amorphous Sr₀.₉Ga₀.₁O₁.₀₅", "formula": "Ga6Sr49O58", "method": "Quenched from the melt with the learned potential PET-MAD, which also gave the vibrations, and relaxed with its cell in r²SCAN (our DFT code). The gap with vibrations is from one snapshot, so its difference from the gap at rest is noisy. A gap is at Γ. It passes over one filled level for every 20 anions, and up to as many empty ones that are spread over fewer than ten atoms. Our DFT code is version 0.2.0, and VASP is version 6.6.1, in our patched build r10. PET-MAD gives forces in two ways, as the gradient of its energy and by a quicker direct prediction, which needn't agree with it. This cell was quenched with the gradient, and the glasses in the method's own check against measurements with the direct forces. The optical permittivity is from r²SCAN in VASP.", "check_against_measurements": {"summary": "Barriers for holes were compared with 18 photoemission values from three groups, mostly of simple oxides on GaN. A change of insulator within one group's values was 0.63 eV off, against 1.03 eV for predicting no change, but among the metal oxides alone it was hardly better than predicting no change. Barriers for electrons failed the same check (1.6 eV off, no better than no change), and oxynitrides, the interface's own dipole and the other properties are unchecked.", "properties": {"barrier for holes": {"bar": "missed, with an error in a change of 0.63 eV, where 0.5 was allowed and predicting no change gives 1.03", "least_change_taken_as_resolved": "0.65 eV"}}, "failed": {"barrier for electrons": "an error in a change of 1.63 eV, against a bar of 0.50 and 1.60 for predicting no change"}}, "known_limit": "Against 12 measured cases on GaN and SiC, ten of this method's conduction edges were within about 0.8 eV, as often high as low. MgO's was about 3 eV too low, and that of an oxide of Al and Ti 1.5 eV too high. So a change in the barrier for electrons between insulators was no better than predicting none.", "caveats": ["By our own rule, a cell is partly crystallised if its cations' strongest Bragg peak is over half a perfect crystal's. Glassy ones have 0.15 to 0.4 of it, and some lie between.", "The hybrid's gaps of these glasses can miss those of real films by about 2 eV either way. Silica's is 9.9 eV against a measured 8.9 (Afanas'ev and Stesmans, 2000), and MgO's barriers on GaN are 2.3 eV for holes and 0.1 for electrons, against a measured 1.2 and 2.8 (Supardan and colleagues, 2019)."], "quench_ps": 13.8, "partly_crystallised": false, "density_g_cm3": 4.514, "optical_permittivity_zz": 3.347, "gap_ev": {"r2scan": 2.802, "hse06": 3.739, "dielectric_dependent_pbe0": 4.881, "dielectric_dependent_pbe0_with_vibrations": 4.59}, "cations": {"Ga": {"anions_around": 4.0, "median_bond_angstrom": 1.86}, "Sr": {"anions_around": 5.347, "median_bond_angstrom": 2.52}}, "largest_force_left_ev_angstrom": 0.037, "structure_from_learned_potential": {"lattice_angstrom": [[12.76, 0.0, 0.0], [0.0, 12.76, 0.0], [0.0, 0.0, 12.76]], "sites_fractional": [["O", 0.7142, 0.9188, 0.7629], ["O", 0.0001, 0.2948, 0.4332], ["Sr", 0.5596, 0.8293, 0.8464], ["O", 0.4086, 0.7558, 0.2629], ["Sr", 0.9596, 0.6027, 0.993], ["Sr", 0.8207, 0.1211, 0.4713], ["Sr", 0.4842, 0.8573, 0.1081], ["Sr", 0.5226, 0.8608, 0.3738], ["O", 0.9769, 0.5342, 0.1737], ["Sr", 0.1216, 0.9612, 0.7219], ["O", 0.2231, 0.5483, 0.2735], ["Sr", 0.3102, 0.2223, 0.7068], ["Sr", 0.2896, 0.951, 0.265], ["O", 0.8348, 0.934, 0.07], ["O", 0.2437, 0.8997, 0.847], ["Sr", 0.6327, 0.5441, 0.0402], ["Ga", 0.215, 0.5367, 0.8632], ["O", 0.0266, 0.2708, 0.0349], ["O", 0.81, 0.4883, 0.0404], ["Sr", 0.5596, 0.3498, 0.5495], ["O", 0.2801, 0.3275, 0.134], ["Sr", 0.1738, 0.8841, 0.026], ["Sr", 0.0634, 0.1971, 0.5877], ["Sr", 0.7182, 0.4823, 0.7543], ["O", 0.9618, 0.9239, 0.8574], ["O", 0.1787, 0.8283, 0.5819], ["Sr", 0.8279, 0.8746, 0.4536], ["Sr", 0.3044, 0.7019, 0.647], ["O", 0.1703, 0.1032, 0.3127], ["O", 0.9926, 0.5798, 0.4433], ["O", 0.7419, 0.5475, 0.2545], ["O", 0.8725, 0.3771, 0.8106], ["O", 0.3909, 0.0001, 0.4128], ["Sr", 0.3547, 0.945, 0.5871], ["O", 0.3343, 0.5316, 0.9432], ["O", 0.8735, 0.7513, 0.5881], ["O", 0.6347, 0.6671, 0.7409], ["O", 0.3281, 0.7715, 0.0145], ["O", 0.4342, 0.7675, 0.5272], ["Sr", 0.5969, 0.256, 0.8868], ["Sr", 0.7429, 0.0564, 0.188], ["Sr", 0.4012, 0.3713, 0.0033], ["Sr", 0.5649, 0.6225, 0.2763], ["Sr", 0.72, 0.0146, 0.9382], ["O", 0.8826, 0.7831, 0.3025], ["O", 0.5236, 0.476, 0.396], ["Sr", 0.8073, 0.6252, 0.4408], ["O", 0.6742, 0.181, 0.0532], ["Sr", 0.28, 0.7008, 0.3897], ["O", 0.1043, 0.4959, 0.944], ["Sr", 0.1228, 0.4236, 0.1162], ["Sr", 0.6099, 0.8344, 0.6087], ["Sr", 0.5517, 0.5999, 0.5387], ["O", 0.8187, 0.1543, 0.8531], ["O", 0.6546, 0.74, 0.4394], ["O", 0.7153, 0.4924, 0.5666], ["O", 0.4586, 0.1859, 0.5728], ["Sr", 0.0012, 0.1034, 0.9391], ["Ga", 0.919, 0.8518, 0.9776], ["O", 0.6717, 0.2832, 0.7163], ["Sr", 0.1198, 0.4492, 0.4229], ["Sr", 0.3394, 0.6201, 0.1223], ["O", 0.5814, 0.4374, 0.8962], ["Sr", 0.8336, 0.3025, 0.0174], ["O", 0.9658, 0.0084, 0.5566], ["O", 0.1504, 0.8307, 0.3114], ["O", 0.3328, 0.02, 0.0918], ["Sr", 0.2037, 0.1559, 0.1261], ["O", 0.4173, 0.4894, 0.6382], ["O", 0.8371, 0.3325, 0.214], ["O", 0.4859, 0.4884, 0.1492], ["Sr", 0.9881, 0.2096, 0.2704], ["Sr", 0.4957, 0.124, 0.1267], ["O", 0.2386, 0.3321, 0.5507], ["O", 0.677, 0.997, 0.5175], ["Ga", 0.8129, 0.2594, 0.7513], ["O", 0.1025, 0.1607, 0.7831], ["O", 0.4115, 0.7331, 0.7978], ["O", 0.5763, 0.9918, 0.2388], ["Sr", 0.839, 0.3656, 0.5048], ["Sr", 0.8048, 0.7542, 0.7608], ["Ga", 0.8463, 0.4747, 0.184], ["Sr", 0.0483, 0.6819, 0.5884], ["Ga", 0.2767, 0.4551, 0.6191], ["Sr", 0.1153, 0.9617, 0.4545], ["Sr", 0.6436, 0.3572, 0.2833], ["O", 0.8745, 0.2128, 0.6312], ["O", 0.0771, 0.0265, 0.0841], ["O", 0.0124, 0.7823, 0.0677], ["Sr", 0.5949, 0.0942, 0.6661], ["Sr", 0.3864, 0.0262, 0.8937], ["O", 0.6926, 0.2577, 0.437], ["O", 0.4822, 0.9616, 0.7237], ["Sr", 0.3816, 0.4015, 0.2813], ["O", 0.2171, 0.0786, 0.5862], ["O", 0.2132, 0.5664, 0.5491], ["Sr", 0.0377, 0.6744, 0.2794], ["Sr", 0.4696, 0.5568, 0.8064], ["Ga", 0.2964, 0.7651, 0.874], ["Sr", 0.989, 0.9263, 0.2139], ["O", 0.8839, 0.0582, 0.3077], ["O", 0.8337, 0.7373, 0.945], ["Sr", 0.5503, 0.1135, 0.4024], ["Sr", 0.0599, 0.3406, 0.8451], ["O", 0.4841, 0.2393, 0.2813], ["O", 0.4153, 0.2142, 0.8775], ["Sr", 0.784, 0.7459, 0.1458], ["Sr", 0.3025, 0.1734, 0.4403], ["Sr", 0.8661, 0.0181, 0.7131], ["O", 0.2202, 0.4324, 0.7564], ["O", 0.5455, 0.9722, 0.9718], ["O", 0.6055, 0.717, 0.1069], ["O", 0.196, 0.6721, 0.8142]]}, "structure_after_r2scan": {"lattice_angstrom": [[12.835, -0.459, -0.059], [-0.459, 12.658, -0.027], [-0.059, -0.027, 12.787]], "sites_fractional": [["O", 0.7234, 0.9351, 0.7542], ["O", 0.992, 0.2869, 0.4246], ["Sr", 0.5654, 0.8298, 0.8431], ["O", 0.4149, 0.7456, 0.2657], ["Sr", 0.9592, 0.5994, 0.9823], ["Sr", 0.8285, 0.1352, 0.4618], ["Sr", 0.4843, 0.8499, 0.1093], ["Sr", 0.5277, 0.8621, 0.3796], ["O", 0.9802, 0.5353, 0.1655], ["Sr", 0.1239, 0.9571, 0.7331], ["O", 0.2219, 0.5388, 0.2778], ["Sr", 0.3315, 0.2292, 0.698], ["Sr", 0.2995, 0.9363, 0.2699], ["O", 0.8417, 0.9442, 0.0552], ["O", 0.2454, 0.8916, 0.854], ["Sr", 0.6327, 0.5548, 0.0357], ["Ga", 0.208, 0.5253, 0.8614], ["O", 0.0041, 0.265, 0.0525], ["O", 0.8025, 0.4948, 0.0398], ["Sr", 0.5726, 0.3519, 0.5465], ["O", 0.2729, 0.3305, 0.1347], ["Sr", 0.1741, 0.883, 0.0309], ["Sr", 0.0708, 0.1944, 0.5774], ["Sr", 0.7177, 0.4995, 0.7546], ["O", 0.9613, 0.9174, 0.8528], ["O", 0.1798, 0.8255, 0.5953], ["Sr", 0.8299, 0.8825, 0.4574], ["Sr", 0.303, 0.7055, 0.6559], ["O", 0.1824, 0.0765, 0.3222], ["O", 0.9801, 0.5572, 0.4511], ["O", 0.7488, 0.559, 0.2526], ["O", 0.87, 0.4006, 0.8055], ["O", 0.3959, 0.9942, 0.4186], ["Sr", 0.3592, 0.9485, 0.5923], ["O", 0.3269, 0.5209, 0.9415], ["O", 0.8854, 0.7527, 0.5859], ["O", 0.6307, 0.6767, 0.733], ["O", 0.3123, 0.7604, 0.0274], ["O", 0.4353, 0.7657, 0.5333], ["Sr", 0.5961, 0.2625, 0.8846], ["Sr", 0.7357, 0.0406, 0.1766], ["Sr", 0.3976, 0.3679, 0.0043], ["Sr", 0.5712, 0.6263, 0.2769], ["Sr", 0.7206, 0.0245, 0.9292], ["O", 0.8912, 0.7881, 0.3103], ["O", 0.5277, 0.4761, 0.3951], ["Sr", 0.8044, 0.6313, 0.4445], ["O", 0.6735, 0.1789, 0.0489], ["Sr", 0.2856, 0.691, 0.394], ["O", 0.0942, 0.4817, 0.9383], ["Sr", 0.1178, 0.4199, 0.1113], ["Sr", 0.6108, 0.8397, 0.609], ["Sr", 0.5489, 0.6011, 0.5411], ["O", 0.818, 0.1748, 0.8513], ["O", 0.6556, 0.742, 0.442], ["O", 0.7159, 0.4981, 0.5679], ["O", 0.4658, 0.183, 0.5728], ["Sr", 0.9914, 0.0977, 0.9557], ["Ga", 0.9155, 0.8491, 0.9742], ["O", 0.6702, 0.2889, 0.7146], ["Sr", 0.1195, 0.443, 0.4192], ["Sr", 0.3362, 0.6079, 0.1279], ["O", 0.5769, 0.4437, 0.8925], ["Sr", 0.8257, 0.3083, 0.0143], ["O", 0.9634, 0.0186, 0.5457], ["O", 0.1586, 0.8163, 0.3261], ["O", 0.3347, 0.0132, 0.0936], ["Sr", 0.2168, 0.1471, 0.1474], ["O", 0.4145, 0.4777, 0.6397], ["O", 0.824, 0.3409, 0.2127], ["O", 0.4877, 0.4876, 0.1476], ["Sr", 0.9631, 0.2266, 0.2496], ["Sr", 0.4982, 0.121, 0.1248], ["O", 0.2371, 0.3274, 0.5405], ["O", 0.6734, 0.9996, 0.5051], ["Ga", 0.8105, 0.277, 0.7459], ["O", 0.0635, 0.1438, 0.7782], ["O", 0.4083, 0.7304, 0.8151], ["O", 0.5661, 0.9915, 0.2384], ["Sr", 0.8526, 0.3849, 0.5017], ["Sr", 0.8143, 0.776, 0.756], ["Ga", 0.8442, 0.4825, 0.1808], ["Sr", 0.0475, 0.6711, 0.5928], ["Ga", 0.2723, 0.4514, 0.6152], ["Sr", 0.1187, 0.9486, 0.4643], ["Sr", 0.6416, 0.3624, 0.2818], ["O", 0.8806, 0.2332, 0.6308], ["O", 0.0862, 0.0273, 0.0857], ["O", 0.0008, 0.7856, 0.072], ["Sr", 0.6095, 0.0967, 0.6587], ["Sr", 0.3935, 0.0198, 0.8928], ["O", 0.6958, 0.2649, 0.434], ["O", 0.4913, 0.9622, 0.7257], ["Sr", 0.3817, 0.3982, 0.283], ["O", 0.2247, 0.0792, 0.5976], ["O", 0.215, 0.5648, 0.5493], ["Sr", 0.0329, 0.6711, 0.2873], ["Sr", 0.4635, 0.555, 0.8058], ["Ga", 0.2907, 0.7568, 0.8854], ["Sr", 0.9943, 0.9379, 0.2212], ["O", 0.8737, 0.0618, 0.2954], ["O", 0.8291, 0.729, 0.9381], ["Sr", 0.5546, 0.1156, 0.3985], ["Sr", 0.0431, 0.3307, 0.8298], ["O", 0.4738, 0.2354, 0.2798], ["O", 0.4156, 0.212, 0.8767], ["Sr", 0.7975, 0.7393, 0.1487], ["Sr", 0.3118, 0.1659, 0.4411], ["Sr", 0.8897, 0.0476, 0.7164], ["O", 0.2092, 0.4256, 0.7488], ["O", 0.5486, 0.9671, 0.9736], ["O", 0.6149, 0.726, 0.1139], ["O", 0.1897, 0.6623, 0.8175]]}, "run_times": ["r²SCAN and HSE06 on the channel's crystal in our DFT code (4 atoms): 11 s on 16 vCPUs (Intel Xeon).", "melt and quench of the insulator on the channel with PET-MAD, 10 runs (290 atoms): 1,496 to 3,274 s each on 16 vCPUs (AMD EPYC).", "r²SCAN relaxation of the stack in our DFT code, 10 runs (380 atoms): 614 to 1,552 s each on 16 vCPUs (Intel Xeon).", "melt, quench and vibrations of the glass with PET-MAD, on its energy's gradient, 6 runs (113 atoms): 4,533 to 4,594 s each on 4 vCPUs (AMD EPYC).", "r²SCAN relaxation of the glass in our DFT code, 6 runs (113 atoms): 132 to 461 s each on 16 vCPUs (AMD EPYC).", "levels of the glass in our DFT code, once with HSE06 and twice with dielectric-dependent PBE0, 6 runs (113 atoms): 362 to 611 s each on 16 vCPUs (AMD EPYC)."]}